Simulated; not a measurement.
{"kind": "the pinning of a ferroelectric domain wall by a point defect", "material": "AlN", "phase": "wurtzite (P6₃mc), whose non-polar parent has flat hexagonal layers. That phase is assumed, and needn't be the stable one, nor switch in practice", "condition": "on its own relaxed lattice", "wall": "180° wall on (10-10), the zigzag inversion boundary IDB*", "defect": "Sc in place of Al paired with a vacancy of N, with a charge of +1", "site": "at (0.333, 0.667, 0) and (−0.333, 0.333, 0) of the non-polar parent's cell", "method": "Plane-wave PAW DFT at 0 K, with no applied field and no zero-point energy, in our DFT code, whose builds are named with the runs below. The main method is r²SCAN+rVV10, on whose forces the structures were relaxed. The periodic cell has 216 sites and two walls, and is 24 Å long. Its vectors are held at the clean cell's, midway through a step. The defect repeats every 9.3 Å along the wall, one to 93 Å², and every energy is for that area. A uniform background balances its charge, with no correction. Its images make a charged sheet, whose field can attract a wall that is more polarisable than a domain. One wall was put at 4 places, 2.7 Å apart. At each, the defect began on its own site, wherever the switching had carried that, and its diffusion wasn't searched. Deep in a domain the defect lies 8.1 Å or more from either wall. Each time DFT relaxed it, the learned potential PET-MAD then relaxed 11 shaken copies, and DFT tried the lowest other forms that it found, and those from the wall's other places, if any. A wall's stated distance leaves out any slide or lean of under a fifth of a step. At its lowest place, the host's moves and any empty site count from a clean cell whose wall lies only about there, which can shift them by 0.1 Å or more. A climbing elastic band joins each place to the next. It began on the clean wall's path, and on another too where PET-MAD found a lower one from other orders of the moving rows. The wall was held flat, so that all the rows of atoms in one plane reverse together, and PET-MAD proposed the band's steps. A wall that moves row by row meets lower barriers. The values in r²SCAN, PBEsol, LDA and HSE06 are single points on the main method's structures, stretched to each one's own lattice, which tend to agree better than separate relaxations would. Our DFT code's energies are on a shifted 2×2×1 k-mesh, at a cutoff of 540 eV (510 in HSE06). Its search for lower electronic states was on for each of those points. They began as closed shells, and all of the main method's were also tested with spin.", "numerical_checks": "For 55 cases in AlN, GaN and ZnO, a cell of 1.5 or 2 times the area, with longer columns, changed 54 bindings by 0.012 eV on average (7% of their mean size, and 0.15 eV at most, though some under 0.04 eV rose by half or more), and one by 0.22 eV, or 46% (GaN's N vacancy with a charge of +3, which took another form in the wider cell). But the barrier through the defect, less the clean wall's, fell in 46 of the 47 that have one, on average by about 100% of its mean size, and in nine enough to change its sign. For three defects in PbTiO₃, at 2.25 times the area, those two changes were 27% and 87%. For six at HfO₂'s Pbca wall, at twice the area, they were 7% and 104%, and for a charged vacancy the second changed sign. At another of HfO₂'s (010) walls three bindings fell by 8 to 38%, most for a charged vacancy that had held the wall partway through a step. So barriers, and such bindings, hold only for the cell that is named. Other walls of fluorites, and the niobates, hadn't been compared so. In 16 cases VASP's bindings on the same structures differed by 4% on average. Three times as many shaken copies changed none of 15 defects in AlN, HfO₂ and PbTiO₃ by over 1 meV, but shakes can miss a lower form altogether. Only fluorites can have had such starts, and the method says if they did. ", "series": ["The 180° wall on (10-10), the zigzag inversion boundary IDB*, in AlN, on its own relaxed lattice, with a defect at (0.333, 0.667, 0) and (−0.333, 0.333, 0) of the non-polar parent's cell, in a supercell of 216 sites, changing the defect", "The 180° wall on (10-10), the zigzag inversion boundary IDB*, in AlN, with Sc in place of Al paired with a vacancy of N, with a charge of +1, at (0.333, 0.667, 0) and (−0.333, 0.333, 0) of the non-polar parent's cell, changing the cell's width"], "lab_check": "No measured barrier or binding energy was found, nor any directly measured wall energy, so those are unchecked. The main method met five of six marks on walls' structure and gap, which were set beforehand. At GaN's (10-10) wall one domain's Ga layers lie 7.5 pm along c from the other's N layers, against a measured 8 ± 1 (7% less), and the wall expands by 4.7 pm, against 0 ± 4, which is the miss (1.7% of the planes' spacing; Labat et al., doi:10.1021/acsnano.5b03857). That plane is lower than (11-20), as is seen. The gap there is unchanged within 0.4%, where luminescence suggests a fall of 0.55% (arXiv:1607.04036). That met its mark only barely, so small changes of a gap shouldn't be trusted. In GaN with 31% Sc, the steps between facing columns are 2% larger for the metals, and 15% smaller for N, than those imaged in a film that its authors modelled at that share (arXiv:2312.08645).", "frame": "The wall lies in the xy plane, with the domain A above it and B below, and a step moves it upwards, so that B grows. From the non-polar parent, A's cations are shifted against its anions towards +x, and B's towards −x, and at a 90° wall both towards +z as well. A row is a line of atoms along x.", "meanings": "The binding energy is how far the lowest of the wall's places lies below the defect deep in the domain that it prefers. It's about zero or negative for a defect that repels the wall. The highest climb is the largest rise from any place to a later one as the wall passes, where steps beyond those calculated are taken to have the clean barrier.", "binding_energy_eV": {"r²SCAN+rVV10": 0.313, "r²SCAN": 0.302, "PBEsol": 0.3, "LDA": 0.312, "HSE06": 0.311}, "energy_deep_in_B_less_that_deep_in_A_eV": {"r²SCAN+rVV10": 0.0, "r²SCAN": 0.0, "PBEsol": 0.0, "LDA": 0.0, "HSE06": 0.0}, "clean_wall's_barrier_eV": {"r²SCAN+rVV10": 3.109, "r²SCAN": 3.11, "PBEsol": 2.868, "LDA": 2.976, "HSE06": 3.071}, "highest_climb_to_pass_the_defect_upwards_and_downwards_eV": {"r²SCAN+rVV10": [3.46, 3.422], "r²SCAN": [3.45, 3.412], "PBEsol": [3.199, 3.168], "LDA": [3.321, 3.288], "HSE06": [3.415, 3.382]}, "agreement": "The methods agree on the sign of the defect's binding energy to the wall, and span 4% of the largest value. The methods agree on the sign of the highest climb to pass the defect, in the harder direction, less the clean wall's barrier, and span 5% of the largest value.", "as_the_wall_passes": {"states": ["defect deep in A", "wall 2.7 Å below the pair's middle", "top of band 1", "wall 0.0 Å above the pair's middle", "top of band 2", "wall 2.7 Å above the pair's middle", "top of band 3", "wall 5.4 Å above the pair's middle", "defect deep in B"], "energies_eV": {"r²SCAN+rVV10": [0.0, 0.037, 2.679, -0.313, 2.931, 0.038, 3.147, 0.001, 0.0], "r²SCAN": [0.0, 0.043, 2.695, -0.302, 2.946, 0.037, 3.148, 0.001, 0.0], "PBEsol": [0.0, 0.027, 2.456, -0.3, 2.654, 0.018, 2.9, 0.001, 0.0], "LDA": [0.0, 0.025, 2.55, -0.312, 2.744, 0.021, 3.01, 0.001, 0.0], "HSE06": [0.0, 0.051, 2.677, -0.311, 2.9, 0.028, 3.104, 0.001, 0.0]}}, "in_r²SCAN+rVV10": {"clean_wall_energy_mJ_per_m2": 257, "single_domain": {"lattice_Å": {"a": 3.104, "c": 4.973}, "change_of_polarisation_as_the_wall_passes_by_Berry_phases_µC_per_cm2": 269.7}, "deep_in_A": {"Sc in place of Al": {"distances_to_the_nearest_counter_ions_Å": [2.01, 2.01, 2.07, 2.88, 3.56], "Bader_charge": 1.79}, "a vacancy of N": {"distances_of_the_nearest_counter_ions_from_the_empty_site_Å": [1.79, 1.95, 1.95, 2.0, 3.12]}, "from_the_first_part_to_the_second_Å": [-0.5, 0.0, -1.72], "furthest_move_of_a_host_atom": "N, by 0.12 Å"}, "deep_in_B": {"Sc in place of Al": {"distances_to_the_nearest_counter_ions_Å": [2.01, 2.01, 2.07, 2.88, 3.56], "Bader_charge": 1.79}, "a vacancy of N": {"distances_of_the_nearest_counter_ions_from_the_empty_site_Å": [1.79, 1.95, 1.95, 2.0, 3.12]}, "from_the_first_part_to_the_second_Å": [0.5, 0.0, -1.72], "furthest_move_of_a_host_atom": "N, by 0.12 Å"}, "at_the_lowest_of_the_wall's_places": {"Sc in place of Al": {"distances_to_the_nearest_counter_ions_Å": [2.0, 2.0, 2.12, 2.71, 3.55], "Bader_charge": 1.8}, "a vacancy of N": {"distances_of_the_nearest_counter_ions_from_the_empty_site_Å": [1.77, 1.9, 1.9, 2.1, 3.06]}, "from_the_first_part_to_the_second_Å": [0.14, 0.0, -1.77], "furthest_move_of_a_host_atom": "Al, by 0.18 Å"}}, "from_the_last_filled_level_to_the_first_empty_one_on_the_k-mesh_deep_in_A_deep_in_B_and_at_the_lowest_place_eV": {"about": "The charged sheet bends the bands across this cell, which can narrow these by 1 eV or more, and in a squat cell its images can widen them. So they're neither the crystal's gap nor a lone defect's level.", "r²SCAN+rVV10": [3.18, 3.18, 3.09], "HSE06": [3.81, 3.81, 3.78], "with_the_walls_and_no_defect": {"r²SCAN+rVV10": 5.5, "HSE06": 6.26}}, "structure_in_r²SCAN+rVV10": {"about": "The atoms within 3.9 Å of the first-named part of the defect at the lowest of the wall's places, in Å from it.", "atoms": ["Sc 0.000 0.000 0.000", "N -0.391 1.658 1.053", "N -0.390 -1.658 1.053", "N 2.119 0.000 0.037", "N -2.711 0.000 0.088", "Al 2.245 0.000 -1.797", "Al -2.267 1.601 1.018", "Al -2.267 -1.601 1.018", "Al 0.249 3.128 0.131", "Al 0.249 -3.128 0.131", "Al -0.427 1.557 -2.698", "Al -0.427 -1.558 -2.698", "Al 0.247 -1.567 2.816", "Al 0.247 1.567 2.816", "Al 2.724 -1.547 0.965", "Al 2.724 1.547 0.965", "Al -2.913 0.000 -1.796", "N 0.149 3.074 -1.764", "N 0.149 -3.075 -1.764", "N -0.350 0.000 3.671", "N 2.164 -3.106 0.101", "N 2.164 3.106 0.101", "N 2.143 -1.548 2.758", "N 2.143 1.549 2.758", "N -2.311 1.547 -2.647", "N -2.311 -1.548 -2.647"]}, "run_times": ["r²SCAN+rVV10 relaxation of the unit cell in our DFT code, with starts or steps proposed by the learned potential PET-MAD, and its Berry phases (4 atoms): 26 s on 8 vCPUs (AMD EPYC).", "r²SCAN+rVV10 relaxations and elastic bands of a clean wall in our DFT code, with starts or steps proposed by the learned potential PET-MAD (36 atoms): 259 s on 8 vCPUs (AMD EPYC).", "r²SCAN+rVV10 single points in our DFT code, with a search for lower electronic states, 2 runs (36 to 216 atoms): 39 to 346 s each on 8 vCPUs (AMD EPYC).", "r²SCAN+rVV10 relaxations and elastic bands of the clean wall in the defect's cell, in our DFT code, with starts or steps proposed by the learned potential PET-MAD (216 atoms): 1,138 s on 16 vCPUs (AMD EPYC).", "r²SCAN+rVV10 relaxations of the defect with the wall at one place, in our DFT code, with starts or steps proposed by the learned potential PET-MAD, 6 runs (215 atoms): 118 to 135 s each on 8 vCPUs (AMD EPYC).", "r²SCAN+rVV10 relaxations in our DFT code, where the defect's forms at the wall's places differed, from each other's: 4 s on 8 vCPUs (AMD EPYC).", "r²SCAN+rVV10 elastic bands of one step of the wall, in our DFT code, with starts or steps proposed by the learned potential PET-MAD, 3 runs (215 atoms): 906 to 1,164 s each on 8 vCPUs (AMD EPYC).", "r²SCAN relaxation of the unit cell in our DFT code, with starts or steps proposed by the learned potential PET-MAD, and its Berry phases (4 atoms): 22 s on 8 vCPUs (AMD EPYC).", "r²SCAN single points in our DFT code, with a search for lower electronic states, 2 runs (215 to 216 atoms): 166 to 757 s each on 8 vCPUs (AMD EPYC).", "PBEsol relaxation of the unit cell in our DFT code, with starts or steps proposed by the learned potential PET-MAD, and its Berry phases (4 atoms): 20 s on 8 vCPUs (AMD EPYC).", "PBEsol single points in our DFT code, with a search for lower electronic states, 2 runs (215 to 216 atoms): 149 to 212 s each on 8 vCPUs (AMD EPYC).", "LDA relaxation of the unit cell in our DFT code, with starts or steps proposed by the learned potential PET-MAD, and its Berry phases (4 atoms): 17 s on 8 vCPUs (AMD EPYC).", "LDA single points in our DFT code, with a search for lower electronic states, 2 runs (215 to 216 atoms): 111 to 200 s each on 8 vCPUs (AMD EPYC).", "HSE06 relaxation of the unit cell in our DFT code, with starts or steps proposed by the learned potential PET-MAD (4 atoms): 19 s on 8 vCPUs (AMD EPYC).", "HSE06 single points in our DFT code, with a search for lower electronic states, 2 runs (215 to 216 atoms): 57 to 96 s each on one H200.", "r²SCAN+rVV10 single points in our DFT code, with a search for lower electronic states (215 atoms): 1,732 s on 16 vCPUs (AMD EPYC)."]}